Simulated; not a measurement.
{"formula": "Fe2Ni", "space_group": "P-3m1", "property": "orbital make-up of the electronic states", "method": {"name": "r²SCAN, with Löwdin's projections of the states", "program": "our DFT code", "known_error": "In our tests on 61 crystals, our DFT code and VASP agreed within 0.05 eV on a centre and 1 point on a share nine times in ten, but another choice of orbitals often changes a share by 10 to 60% of itself, and typically moves a centre by 0.1 eV, or by 0.3 for an early metal's d and 0.7 for a metal's p."}, "notes": ["Our DFT code projects the states on free atoms' orbitals, made orthogonal by Löwdin's method, and our own script averages over energy, so counts and shares are approximate.", "A shell's centre is the mean energy of the middle 80% of its filled states, over all its element's atoms, and its marks are the means around their 10% and 90% points. Its count includes its share of the bonds, so a formally empty shell has one too.", "Energies are from the Fermi level, and states are counted down to −12 eV. A shell may have gaps between its marks, so its centre is a mean and needn't be a level. Weight in a distant band can pull a mark far out, and the centre too.", "Densities of states are of both spins, and are converged to about 5%, except beside narrow peaks and in dips. Those at the Fermi level are averaged over about 0.1 eV, so beside a steep edge they take in its tail.", "The rest of the states lies in shells that aren't named, such as most elements' outer s, or in no orbital, as between the atoms. Most metals' empty p shells aren't projected on, so their neighbours' counts and shares take in part of that weight.", "The remaining notes are on the crystal's structure and ground state.", "r²SCAN puts the magnetic metals Cr, Fe and Co too low in energy beside many of their compounds, so one that has been made can seem unstable, most of all where that element is among its competing phases.", "r²SCAN can give a metal moments that are too large, or that the real one lacks, and can choose the wrong order."], "values": {"filled_shells": {"Fe 3d": {"electrons_per_atom": 6.7, "centre_eV": -2.79, "lower_mark_eV": -4.9, "upper_mark_eV": -0.9}, "Ni 3d": {"electrons_per_atom": 8.7, "centre_eV": -2.79, "lower_mark_eV": -4.5, "upper_mark_eV": -1.3}}, "states_at_the_fermi_level_per_eV_per_atom": 0.98, "mean_states_per_eV_per_atom_in_ranges_from_the_fermi_level": {"−1.5 to 0 eV": 0.95, "−0.3 to 0 eV": 0.8, "0 to 0.3 eV": 0.97, "0 to 1.5 eV": 0.7}, "shares_at_the_fermi_level_percent": {"Fe 3d": 57, "Ni 3d": 31, "the rest": 13}, "states_at_the_fermi_level_per_eV_per_atom_of_its_element": {"Fe 3d": 0.84, "Ni 3d": 0.9}}, "structure": {"cell": {"a": 4.018, "c": 2.459}, "sites": [["Fe", "2d", "1/3", "2/3", 0.3356], ["Ni", "1a", 0, 0, 0]], "relaxed_in": "r²SCAN", "starting_structure": "a calculated one from the Alexandria database"}, "ground_state": {"method": "r²SCAN", "program": "our DFT code", "energy_above_hull_meV_per_atom": 81, "magnetic_order": "ferromagnetic"}, "notes_on_the_results": {"notes": ["Within 1.5 eV of the Fermi level the density of states, per eV and atom and averaged over about 0.1 eV, is highest (1.62) at −1.40 eV. Within 1.5 eV of the Fermi level it is lowest (0.33) at +1.10 eV.", "The remaining notes are on the crystal's structure and ground state.", "Another structure of this formula, one from Alexandria in space group Cmcm, lies 43 meV per atom below the crystal."]}, "run_times": {"this_property": ["Our DFT code, r²SCAN single point with density of states (3 atoms, 1,400 k-points, 9,747-point k-mesh for the density of states, spin-polarised): 76 s on 4 vCPUs (Intel Xeon)."]}}